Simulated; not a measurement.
{"formula": "Sc2Mn2Si2C", "space_group": "I4/mmm", "property": "altermagnetism and spin splitting", "method": {"name": "r²SCAN", "program": "dft", "known_error": "Its classing of a given order agreed with a second analysis for all 137 antiferromagnets in our tests, so it is as sure as the calculated order and structure."}, "notes": ["In the calculated order, spins are opposed in half of the Mn–Mn pairs at 2.77 Å and in half at 3.91 Å. The real crystal's pattern can be another.", "The remaining notes are on the crystal's structure and ground state.", "r²SCAN can give a metal moments that are too large, or that the real one lacks, and can choose the wrong order."], "caution": "The crystal's structure or ground state is in some doubt; see the notes after the results.", "structure": {"cell": {"a": 3.915, "c": 13.665}, "sites": [["Sc", "4e", 0, 0, 0.1666], ["Mn", "4c", 0, 0.5, 0], ["Si", "4e", 0, 0, 0.3732], ["C", "2a", 0, 0, 0]], "relaxed_in": "r²SCAN", "starting_structure": "a calculated one from the Alexandria database"}, "values": {"is_altermagnet": false, "largest_spin_moment_within_a_sphere_μB": 2.61, "best_other_order_less_best_altermagnet_meV_per_magnetic_atom": -167}, "ground_state": {"method": "r²SCAN", "program": "dft", "energy_above_hull_meV_per_atom": 53, "magnetic_order": "antiferromagnetic"}, "notes_on_the_results": {"notes": ["It isn't an altermagnet, since a translation takes one spin's atoms to the other's, which makes the two spins' bands the same at every k-point. Of the orders that were searched, the best altermagnet lies 167 meV per Mn higher. That compares the best order of each sort on the structure and k-points of the search's rougher runs, and so leaves out what each gains by relaxing.", "The remaining notes are on the crystal's structure and ground state.", "The crystal lies 53 meV per atom above another structure of this formula, one from OQMD in space group C2/m.", "In its magnetic order, a distortion strains the crystal by up to 0.3% and shifts atoms by up to 0.05 Å, which is averaged out in the structure that is given."]}}